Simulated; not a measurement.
{"formula": "Li3Sn2", "space_group": "P2_1/m", "property": "optical response and colour of a metal", "method": {"name": "r²SCAN", "program": "dft", "known_error": "In our tests on 21 metals, its reflectance near 633 nm missed the measured one by 4 percentage points in the median, but by 19 to 28 in copper, TiN and AuAl₂, and in an earlier test by 38 in VN."}, "notes": ["The spectrum is that of independent particles, without local fields or spin–orbit coupling. The free electrons' damping isn't calculated, but taken as 0.1 eV. The transitions between bands are smeared by 0.1 eV, and their lifetimes, which would smooth peaks and dips, are left out.", "A reflectance is a flat surface's at normal incidence, and the colour is that of its mirror reflection in daylight. They and ε are means over polarisations. The film is free-standing and has that mean ε, and the sunlight is AM1.5G. The sphere is far smaller than the wavelength, and a value for a range is a mean over photon energy.", "The lowest plasmon is taken as the first energy at which ε₁ rises through zero with an ε₂ under 2, or under 5 if that zero is sharp. The strongest peak of energy loss can lie far higher. Over 8 eV ε₁ often grazes zero, so the plasmon can be many eV wide, and another zero could have counted. Its energy hasn't been tested against measurement."], "structure": {"cell": {"a": 4.443, "b": 4.311, "c": 10.602, "beta": 102.02}, "sites": [["Li", "2e", 0.0452, 0.25, 0.0909], ["Li", "2e", 0.6516, 0.25, 0.305], ["Li", "2e", 0.8537, 0.25, 0.7052], ["Sn", "2e", 0.2411, 0.25, 0.4841], ["Sn", "2e", 0.4515, 0.25, 0.9024]], "relaxed_in": "r²SCAN", "starting_structure": "a calculated one from the Open Quantum Materials Database"}, "values": {"unscreened_plasma_energy_of_free_electrons_eV": 5.0, "least_unscreened_plasma_energy_over_polarisations_eV": 2.08, "polarisation_of_plasmon_and_onset": "in the direction in which the crystal conducts best", "lowest_plasmon_eV": 12.83, "interband_onset_eV": null, "reflectance_percent": {"450 nm": 58, "550 nm": 62, "633 nm": 61, "650 nm": 61}, "permittivity_at_633_nm": {"ε1": -1.2, "ε2": 18}, "interband_ε2": {"0.5 eV": 24, "0.75 eV": 30, "1 eV": 27, "1.25 eV": 19, "1.5 eV": 22, "2 eV": 18, "3 eV": 12, "5 eV": 5.3}, "plasmonic_quality_−ε1/ε2_at_633_nm": 0.07, "colour_CIELAB": {"L*": 83, "a*": -2, "b*": 3, "C*": 3}, "sunlight_absorbed_by_an_opaque_piece_percent": 37, "daylight_through_a_10_nm_film_percent": 22, "width_of_hyperbolic_range_eV": 0.25, "absorption_of_a_small_sphere_in_water_um2_per_um3": {"400 to 700 nm": 18, "700 to 1350 nm": 4.7}, "mean_interband_ε2_from_800_to_2500_nm": 25}, "ground_state": {"method": "r²SCAN", "program": "dft", "energy_above_hull_meV_per_atom": 10, "magnetic_order": "none"}, "notes_on_the_results": {"notes": ["The free electrons' plasma energy is 5.00 eV (6.6 along a, 5.3 along b and 2.1 perpendicular to the ab plane). The plasmon is given for light polarised in the direction in which the crystal conducts best. That polarisation's ε₁ first rises through zero at 3.22 eV, but with an ε₂ of 6.5 that is too damped to count as a plasmon. The lowest zero that is sharp, or has little loss, is the plasmon at 12.83 eV.", "For light polarised in the direction in which the crystal conducts best, the ε₂ of the transitions between bands is already over 1 at 0.3 eV, the lowest energy that is looked at, so no onset is given. A clear window, in which it stays under 1 just above the plasmon, is looked for only where the plasmon lies under 5 eV.", "At 633 nm, by axis, ε is −14 + 11i along a, −2.0 + 21i along b and 13 + 23i perpendicular to the ab plane. Depending on the polarisation, the reflectance runs from 51 to 75%, a contrast of 24 points.", "The absorption of a small sphere of it in water has no strong, clear peak between 0.5 and 5 eV, but rises to 90 μm² per μm³ by 5 eV. The sphere's plasmon needs ε₁ near −3.5 and a small ε₂.", "From 0.48 eV to 0.73 eV the crystal is hyperbolic: ε₁ is negative for one polarisation and positive for another, and in both larger in size than ε₂. The loss matters least at 0.59 eV, where ε is −107 + 43i along a and 25 + 22i perpendicular to the ab plane. Its lower end is set by the positive ε₁, and just beyond it ε is 19 + 19i perpendicular to the ab plane. Its upper end is set by the positive ε₁, and just beyond it ε is 28 + 28i perpendicular to the ab plane.", "The remaining notes are on the crystal's structure and ground state.", "The crystal's structure is within 0.1 Å of space group Cmcm."]}, "run_times": {"this_property": ["r²SCAN single point with independent-particle optics (10 atoms, 300 k-points, 150-point k-mesh for the optics, 96 bands, k·p interpolation between the k-points): 61 s on 4 vCPUs (AMD EPYC)."]}}